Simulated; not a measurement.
{"formula": "Sr2Ir2InSi", "space_group": "P4mm", "property": "plasma frequency and Fermi velocity", "method": {"name": "r²SCAN", "program": "The DFT code and BoltzTraP2 26.3.1", "known_error": "In our tests on 28 metals, its plasma frequencies missed the measured ones by 13% in the median and were mostly too high, most of all in the magnets Fe and FeSn, at 1.7 and 2.6 times the measured."}, "notes": ["BoltzTraP2 interpolated the bands from 147 irreducible k-points. The sums over the Fermi surface are at 300 K, without spin–orbit coupling. The plasma frequency is Drude's, unscreened. All electrons are taken to have one mean free path λ, which isn't calculated. Correlations that make electrons heavier are left out."], "values": {"plasma_frequency_eV": 3.01, "rms_fermi_velocity_1e5_m_per_s": 4.27, "resistivity_times_mean_free_path_1e-16_ohm_m2": 23.5, "lowest_plasma_frequency_eV": 2.99, "highest_plasma_frequency_eV": 3.03, "resistivity_times_mean_free_path_along_best_axis_1e-16_ohm_m2": 23.2, "resistivity_times_mean_free_path_along_worst_axis_1e-16_ohm_m2": 24.1}, "structure": {"cell": {"a": 4.348, "c": 7.723}, "sites": [["Sr", "1a", 0, 0, 0], ["Sr", "1b", 0.5, 0.5, 0.3716], ["Ir", "2c", 0.5, 0, 0.7032], ["In", "1a", 0, 0, 0.4921], ["Si", "1b", 0.5, 0.5, 0.8351]], "relaxed_in": "r²SCAN", "starting_structure": "a calculated one from the Open Quantum Materials Database"}, "ground_state": {"method": "r²SCAN", "program": "dft", "energy_above_hull_meV_per_atom": 71, "magnetic_order": "none"}, "notes_on_the_results": {"notes": ["The plasma frequency is 3.03 eV in the ab plane and 2.99 along c, with a root mean square of 3.01. On their own k-mesh, these sums have 0.46 states per eV and atom at the Fermi level.", "The resistivity times λ is 23.2 × 10⁻¹⁶ Ω m² in the ab plane and 24.1 along c, with a harmonic mean of 23.5."]}, "run_times": {"this_property": ["r²SCAN single point with band energies, 2 runs (6 atoms, 294 k-points): 15 s (bands at 60 k-points) and 22 s (bands at 147 k-points) on 4 vCPUs (AMD EPYC).", "r²SCAN single point with band energies (6 atoms, 294 k-points, bands at 320 k-points): 15 s on 16 vCPUs (AMD EPYC).", "BoltzTraP2, band interpolation and Boltzmann transport, 2 runs (6 atoms, 4 bands): 4 s (60 irreducible k-points) and 4 s (147 irreducible k-points) on 4 vCPUs (AMD EPYC).", "Together these used 7.0 vCPU-minutes."]}}